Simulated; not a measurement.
{"formula": "HgTi2I6", "space_group": "C2/m", "property": "refractive index and optical absorption", "method": {"name": "r²SCAN+U+rVV10 by independent particles, moved to HSE06's gap, without excitons, local fields, phonons or spin–orbit coupling", "program": "dft", "known_error": "We have no test on magnets, and in our tests on 54 other crystals with direct gaps over 1.2 eV, it missed the refractive index measured below the gap by 3% on average."}, "notes": ["In a magnet one shift for all transitions is crude, and those within an ion's own shell, which colour many such crystals, are missing. If p, d or f levels of Hg and I form a band edge, spin–orbit coupling mixes them, which can brighten a weak or forbidden transition, though not one that parity forbids, and can shrink the spread between polarisations.", "HSE06 can hold up moments and open a false gap in a compound that is really a metal, as many with one d electron or a mixed valence are.", "The onsets share the error of HSE06's gap. In our tests on 44 magnetic insulators of 3d metals, HSE06 missed the measured gap, mostly an edge of absorption, by 0.7 eV on average, and was usually too wide.", "Coordinates of k are in the reciprocal axes of the conventional cell.", "The remaining notes are on the crystal's structure and ground state.", "In our tests on five chlorides and bromides, the gap in r²SCAN with a U was up to 1.5 eV too narrow.", "r²SCAN+U+rVV10 can choose the wrong magnetic order, or give one to a crystal that really has none.", "A U can give moments to a compound with one d electron that really has none, as it does the metal SrVO₃, and VO₂, whose ions really pair.", "With a U, an order of the d orbitals can distort a crystal far more than it really does."], "caution": "Some of these results are doubtful; see the notes after them.", "structure": {"cell": {"a": 7.053, "b": 12.506, "c": 8.585, "beta": 91.93}, "sites": [["Hg", "2a", 0, 0, 0], ["Ti", "4h", 0, 0.3372, 0.5], ["I", "4i", 0.3618, 0, 0.6923], ["I", "8j", 0.1734, 0.1773, 0.3099]], "relaxed_in": "r²SCAN+U+rVV10 (U = 1.4 eV on Ti)", "starting_structure": "a calculated one from the Alexandria database"}, "values": {"refractive_index_at_long_wavelengths": 2.27, "electronic_permittivity": 5.14, "refractive_index_at_589_nm": 2.72, "refractive_index_at_589_nm_by_polarisation": {"at 24° from c": 2.54, "along b": 2.65, "at 26° from a": 2.94}, "birefringence_at_long_wavelengths": 0.193, "birefringence_at_589_nm": 0.395, "abbe_number": null, "onset_of_direct_absorption_at_1_per_μm_eV": 1.87, "onset_above_band_gap_eV": 0.46, "onset_of_direct_absorption_at_10_per_μm_eV": 2.6, "direct_absorption_at_589_nm_per_μm": 8.7, "efficiency_of_an_ideal_solar_cell_0.5_μm_thick_by_direct_absorption_percent": 19.8}, "ground_state": {"method": "r²SCAN+U+rVV10", "program": "dft", "energy_above_hull_meV_per_atom": 84, "magnetic_order": "ferromagnetic", "kind_of_order_is_decided_in_this_method": false}, "notes_on_the_results": {"notes": ["Every transition is moved up by 0.49 eV, which makes the least direct gap 1.61 eV, as in HSE06. The band gap in HSE06 is 1.41 eV, and without phonons nothing is absorbed between the two.", "The transition across r²SCAN+U+rVV10's least direct gap, at the zone-boundary point k = (0, 1, 0), is weak: its Kane energy 2|p|²/m is 0.05 eV, as a mean over polarisations. The first transition at that point whose mean Kane energy is 1 eV or more lies 2.25 eV higher.", "Some polarisation reaches 1 per μm at 1.79 eV, and at 2.01 eV all of them do, a spread of 0.21 eV. The first polarisation lies at 30° from c and the last at 42° from a, 76° apart.", "Up to 9 eV, the mean ε₂, smoothed by 0.1 eV, has 6 peaks, of which the lowest in energy and the most prominent are 1.8 at 2.2 eV, 5.0 at 3.8 eV, 4.7 at 5.6 eV and 3.6 at 6.5 eV.", "Light of 589 nm lies above the direct gap, so the index there is the real part of a complex one, which we haven't tested and which can change fast with the wavelength. The mean index rises by 0.1190 from 656 to 486 nm, for an Abbe number of 14.3, which doesn't count, since the crystal absorbs at or near those wavelengths.", "Sunlight (AM1.5G) offers 32.4 mA/cm² above the band gap of 1.41 eV, of which a film 500 nm thick on a mirror, with no reflection at its front, absorbs 19.5 by direct transitions. With only the radiative loss of a perfect absorber with that gap, a film's efficiency would be 19.8%.", "The remaining notes are on the crystal's structure and ground state.", "The crystal's relaxation began in space group P-31m with 9 atoms in the primitive cell, and didn't keep that symmetry.", "The crystal's strongest bonds, judged by their lengths, formed layers before its relaxation, and now form a three-dimensional network.", "The magnetic order is undecided, since the lowest states are too close to rank with confidence."]}, "run_times": {"this_property": ["HSE06 single point with band energies, 2 runs (9 atoms, 3×3×3 k-mesh, bands at 6 k-points, spin-polarised): 75 s to 2.1 min each on 16 vCPUs (Intel Xeon).", "PBEsol+U single point, 2 runs (9 atoms, 8 k-points, spin-polarised): 13 to 24 s each on 4 vCPUs (Intel Xeon).", "PBEsol+U search for the lowest filling of the orbitals (9 atoms, 8 k-points, spin-polarised, light settings): 2.2 min on 4 vCPUs (Intel Xeon).", "r²SCAN+U+rVV10 single point with independent-particle optics (9 atoms, 108 k-points, 147 bands, k·p interpolation between the k-points, spin-polarised): 38 s on 16 vCPUs (AMD EPYC).", "r²SCAN+U+rVV10 single point with independent-particle optics (9 atoms, 108 k-points, 1 k-point for the optics, 27 empty bands, spin-polarised): 95 s on 16 vCPUs (Intel Xeon).", "Together these used 1.7 vCPU-hours."]}}